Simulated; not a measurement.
{"formula": "BiTa2O6F", "space_group": "Imma", "property": "Seebeck coefficient against doping and temperature", "of": {"carriers": "holes"}, "method": {"name": "Boltzmann equation at a constant relaxation time, on HSE06's bands with spin–orbit coupling, as our own script fitted them to its levels and r²SCAN's", "program": "The DFT code and BoltzTraP2 26.3.1", "known_error": "In our only tests with gaps over 1 eV in r²SCAN, on three oxides and TiCoSb, whose gaps reach 2.2 eV, it fell short of all 14 measured coefficients, typically by a third."}, "notes": ["BoltzTraP2 interpolated the bands from 164 k-points that symmetry leaves distinct, and misses further points near the edges by about 1 meV.", "Each mass is that of one parabolic band with as many holes and the same conductivity or Seebeck coefficient.", "The values without an axis are for grains of all orientations side by side.", "While one sign of carrier conducts, the coefficient depends on how the relaxation time changes with energy, and not on its length. The second set of values has scattering in proportion to the density of states, which in doped crystals missed measurements by more, nearly always falling short, and sometimes had the wrong sign.", "Doping only moves the Fermi level in the static crystal's bands, which is crude at 10²¹ per cm³. Phonon drag and polarons are left out, and whether the crystal can be so doped or so heated isn't calculated.", "The remaining notes are on the crystal's structure and ground state.", "With spin–orbit coupling a gap in r²SCAN is usually too narrow, so it needn't be nearer the real one than the gap without."], "caution": "Some of these results are doubtful; see the notes after them.", "values": {"net_doping_per_cm3": [1e+18, 1e+19, 1e+20, 1e+21], "seebeck_coefficient_microvolt_per_K": {"300 K": [770, 571, 373, 179], "600 K": [824, 626, 428, 229], "900 K": [856, 657, 459, 260]}, "seebeck_coefficient_with_scattering_by_density_of_states_microvolt_per_K": {"300 K": [732, 534, 338, 158], "600 K": [817, 619, 421, 226], "900 K": [858, 660, 462, 265]}, "seebeck_coefficient_by_axis_microvolt_per_K": {"a": {"300 K": [742, 544, 346, 147], "600 K": [796, 598, 399, 201], "900 K": [840, 643, 445, 249]}, "b": {"300 K": [786, 588, 390, 194], "600 K": [836, 637, 439, 239], "900 K": [860, 662, 463, 264]}, "c": {"300 K": [746, 548, 350, 154], "600 K": [804, 606, 408, 210], "900 K": [848, 650, 451, 255]}}, "conductivity_over_relaxation_time_1e18_per_ohm_m_s": {"300 K": [0.0059, 0.059, 0.58, 5.5], "600 K": [0.0048, 0.048, 0.47, 4.6], "900 K": [0.0041, 0.041, 0.41, 3.9]}, "conductivity_over_relaxation_time_by_axis_1e18_per_ohm_m_s": {"a": {"300 K": [0.0028, 0.028, 0.28, 2.4], "600 K": [0.0018, 0.018, 0.18, 1.6], "900 K": [0.0014, 0.014, 0.14, 1.3]}, "b": {"300 K": [0.011, 0.11, 1.1, 11], "600 K": [0.0097, 0.097, 0.97, 9.5], "900 K": [0.0086, 0.086, 0.86, 8.4]}, "c": {"300 K": [0.0041, 0.041, 0.4, 3.6], "600 K": [0.0028, 0.028, 0.27, 2.5], "900 K": [0.0022, 0.022, 0.22, 2.1]}}, "fermi_level_below_the_valence_band_top_eV": {"300 K": [-0.17, -0.11, -0.05, 0.02], "600 K": [-0.39, -0.27, -0.15, -0.03], "900 K": [-0.63, -0.45, -0.27, -0.08]}, "conductivity_mass_in_electron_masses": {"300 K": [4.8, 4.8, 4.8, 5.1], "600 K": [5.9, 5.9, 5.9, 6.2], "900 K": [6.9, 6.9, 6.9, 7.2]}, "seebeck_mass_in_electron_masses": {"300 K": [8.5, 8.5, 8.5, 8.0], "600 K": [6.5, 6.5, 6.5, 6.1], "900 K": [5.5, 5.5, 5.5, 5.3]}, "highest_power_factor_over_relaxation_time_1e10_W_per_m_K2_s": {"300 K": 18, "600 K": 24, "900 K": 27}, "doping_at_that_power_factor_per_cm3": {"300 K": 1e+21, "600 K": 1e+21, "900 K": 1e+21}, "seebeck_coefficient_at_that_power_factor_microvolt_per_K": {"300 K": 179, "600 K": 229, "900 K": 260}, "gap_of_these_bands_eV": 3.29}, "structure": {"cell": {"a": 7.305, "b": 7.511, "c": 10.423}, "sites": [["Bi", "4a", 0, 0, 0], ["Ta", "4b", 0, 0, 0.5], ["Ta", "4c", 0.25, 0.25, 0.25], ["O", "4e", 0, 0.25, 0.1774], ["O", "4e", 0, 0.25, 0.5526], ["O", "16j", 0.2025, 0.0641, 0.3793], ["F", "4e", 0, 0.25, 0.8848]], "relaxed_in": "r²SCAN", "starting_structure": "a calculated one from the Materials Project"}, "ground_state": {"method": "r²SCAN", "program": "dft", "energy_above_hull_meV_per_atom": 75, "magnetic_order": "none"}, "notes_on_the_results": {"notes": ["The bands are r²SCAN's, corrected by a fit to HSE06's own levels at 36 k-points. Near the edges the fit misses a point that is left out of it by about 6 meV, on average.", "The bands have a gap of 3.29 eV, against a gap of 2.35 eV in r²SCAN with spin–orbit coupling.", "Within 0.3 eV of their top, the valence bands have maxima at a point near k = (0, 0.7, 0) (2 valleys), at the zone-boundary point k = (0.5, 0.5, 0) (2 valleys, 0.05 eV lower), at the zone-boundary point k = (0, 0.5, 0.5) (2 valleys, 0.07 eV lower), at the zone-boundary point k = (0, 0, 1) (one valley, 0.24 eV lower) and further off at other points. Here k is in the reciprocal axes of the conventional cell. Valleys with a barrier of under 15 meV between them count as one.", "The highest power factor is sought among the dopings of 10¹⁷ to 10²¹ per cm³ that give the coefficient the carriers' own sign, and leave the Fermi level within 0.5 eV of the gap. At 300, 600 and 900 K it is still rising at one of those limits.", "The remaining notes are on the crystal's structure and ground state.", "Without spin–orbit coupling, a wide gap in r²SCAN of an oxide of Bi is typically within about 10% of the measured edge of absorption."]}, "run_times": {"this_property": ["r²SCAN+SOC single point with band energies, 6 runs (20 atoms, 45 k-points): from 15 s (bands at 6 k-points) to 46 s (bands at 74 k-points) on 16 vCPUs (Intel Xeon), summing to 2.7 min.", "Gaussian-process model of a hybrid's correction to the bands, 3 runs: 2 s each on 4 vCPUs (Intel Xeon), summing to 6 s.", "HSE06+SOC single point with band energies, 3 runs (20 atoms, 16 k-points, light settings): from 73 s to 84 s (both of those: bands at 9 k-points) on 32 vCPUs (Intel Xeon), summing to 3.9 min.", "BoltzTraP2, band interpolation and Boltzmann transport (20 atoms, 12 bands, 164 irreducible k-points): 5 s on 4 vCPUs (Intel Xeon).", "BoltzTraP2, band interpolation and search for valleys (20 atoms, 12 bands, 164 irreducible k-points): 2 s on 4 vCPUs (Intel Xeon).", "Together these used 2.8 vCPU-hours."]}}